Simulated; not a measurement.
{"material": "amorphous Ga₀.₈Ti₀.₂O₁.₆ on GaN", "family": "amorphous insulators on GaN and silicon carbide", "design": {"channel": "GaN", "host": "Ga", "guest": "Ti", "share": 0.2, "nitrogen": 0}, "what": "one periodic stack of amorphous Ga₀.₈Ti₀.₂O₁.₆ and GaN(0001), with two interfaces", "formula": "Ga160Ti10H18N120O89", "method": "Quenched from the melt with the learned potential PET-MAD, and partly relaxed in r²SCAN with the channel's inner planes held. The barriers use this stack's line-up, HSE06 edges for the channel, and dielectric-dependent PBE0 edges for the vibrating glass. The channel is two mirrored halves, whose backs are capped with hydrogen and face each other across a gap.", "check_against_measurements": {"summary": "Barriers for holes were compared with 18 photoemission values from three groups, mostly of simple oxides on GaN. A change of insulator within one group's values was 0.63 eV off, against 1.03 eV for predicting no change, but among the metal oxides alone it was hardly better than predicting no change. Barriers for electrons failed the same check (1.6 eV off, no better than no change), and oxynitrides, the interface's own dipole and the other properties are unchecked.", "properties": {"barrier for holes": {"bar": "missed, with an error in a change of 0.63 eV, where 0.5 was allowed and predicting no change gives 1.03", "least_change_taken_as_resolved": "0.65 eV"}}, "failed": {"barrier for electrons": "an error in a change of 1.63 eV, against a bar of 0.50 and 1.60 for predicting no change"}}, "known_limit": "Against 12 measured cases on GaN and SiC, ten of this method's conduction edges were within about 0.8 eV, as often high as low. MgO's was about 3 eV too low, and that of an oxide of Al and Ti 1.5 eV too high. So a change in the barrier for electrons between insulators was no better than predicting none.", "caveats": ["By our own rule, a cell is partly crystallised if its cations' strongest Bragg peak is over half a perfect crystal's. Glassy ones have 0.15 to 0.4 of it, and some lie between.", "The hybrid's gaps of these glasses can miss those of real films by about 2 eV either way. Silica's is 9.9 eV against a measured 8.9 (Afanas'ev and Stesmans, 2000), and MgO's barriers on GaN are 2.3 eV for holes and 0.1 for electrons, against a measured 1.2 and 2.8 (Supardan and colleagues, 2019)."], "against_photoemission": "This very pair wasn't compared. In the check's Ga₂O₃ on GaN, the insulator's conduction edge over the channel's valence edge is 0.38 eV below one group's measured value, and the barrier for holes is within 0.1 eV of one group's measured value. This design may miss by another amount.", "quench_ps": 13.8, "partly_crystallised": false, "strongest_bragg_peak_of_the_cations": 0.21, "barriers_ev": {"electrons": 0.651, "holes": 1.207}, "r2scan_gap_at_one_k_point_ev": 2.322, "largest_force_left_ev_angstrom": 0.119, "structure_from_learned_potential": {"lattice_angstrom": [[9.567, 5.524, 0.0], [-9.567, 5.524, 0.0], [0.0, 0.0, 48.14]], "sites_fractional": [["Ga", 0.9989, 0.5029, 0.5833], ["Ga", 0.1692, 0.8271, 0.5842], ["Ga", 0.0027, 0.9967, 0.5817], ["Ga", 0.1695, 0.3302, 0.585], ["Ga", 0.3244, 0.6538, 0.5825], ["Ga", 0.3348, 0.1613, 0.5824], ["Ga", 0.5017, 0.503, 0.5855], ["Ga", 0.6681, 0.8329, 0.5814], ["Ga", 0.5021, 0.9971, 0.5807], ["Ga", 0.6654, 0.3313, 0.5831], ["Ga", 0.8344, 0.6673, 0.5812], ["Ga", 0.8364, 0.1708, 0.582], ["N", 0.1649, 0.6631, 0.5686], ["N", 0.3344, 0.9951, 0.5691], ["N", 0.1684, 0.164, 0.5696], ["N", 0.3335, 0.4919, 0.5693], ["N", 0.4961, 0.8251, 0.5701], ["N", 0.4981, 0.3334, 0.5706], ["N", 0.6674, 0.6669, 0.5691], ["N", 0.8371, 0.0026, 0.5692], ["N", 0.6679, 0.1656, 0.5688], ["N", 0.832, 0.499, 0.5689], ["N", 0.0048, 0.831, 0.5693], ["N", 0.0049, 0.3369, 0.571], ["Ga", 0.1663, 0.6664, 0.5288], ["Ga", 0.3327, 0.9991, 0.5288], ["Ga", 0.1673, 0.167, 0.5292], ["Ga", 0.3335, 0.4982, 0.5293], ["Ga", 0.4989, 0.8315, 0.529], ["Ga", 0.4997, 0.334, 0.5298], ["Ga", 0.666, 0.6658, 0.5289], ["Ga", 0.8342, 0.0007, 0.5287], ["Ga", 0.667, 0.1672, 0.5286], ["Ga", 0.8334, 0.4997, 0.5288], ["Ga", 0.0012, 0.8329, 0.5289], ["Ga", 0.0018, 0.3347, 0.5296], ["N", 0.0, 0.5, 0.5156], ["N", 0.1667, 0.8333, 0.5156], ["N", 0.0, 0.0, 0.5156], ["N", 0.1667, 0.3333, 0.5156], ["N", 0.3333, 0.6667, 0.5156], ["N", 0.3333, 0.1667, 0.5156], ["N", 0.5, 0.5, 0.5156], ["N", 0.6667, 0.8333, 0.5156], ["N", 0.5, 0.0, 0.5156], ["N", 0.6667, 0.3333, 0.5156], ["N", 0.8333, 0.6667, 0.5156], ["N", 0.8333, 0.1667, 0.5156], ["Ga", 0.0, 0.5, 0.4749], ["Ga", 0.1667, 0.8333, 0.4749], ["Ga", 0.0, 0.0, 0.4749], ["Ga", 0.1667, 0.3333, 0.4749], ["Ga", 0.3333, 0.6667, 0.4749], ["Ga", 0.3333, 0.1667, 0.4749], ["Ga", 0.5, 0.5, 0.4749], ["Ga", 0.6667, 0.8333, 0.4749], ["Ga", 0.5, 0.0, 0.4749], ["Ga", 0.6667, 0.3333, 0.4749], ["Ga", 0.8333, 0.6667, 0.4749], ["Ga", 0.8333, 0.1667, 0.4749], ["N", 0.1667, 0.6667, 0.4616], ["N", 0.3333, 1.0, 0.4616], ["N", 0.1667, 0.1667, 0.4616], ["N", 0.3333, 0.5, 0.4616], ["N", 0.5, 0.8333, 0.4616], ["N", 0.5, 0.3333, 0.4616], ["N", 0.6667, 0.6667, 0.4616], ["N", 0.8333, 1.0, 0.4616], ["N", 0.6667, 0.1667, 0.4616], ["N", 0.8333, 0.5, 0.4616], ["N", 0.0, 0.8333, 0.4616], ["N", 1.0, 0.3333, 0.4616], ["Ga", 0.1667, 0.6667, 0.421], ["Ga", 0.3333, 1.0, 0.421], ["Ga", 0.1667, 0.1667, 0.421], ["Ga", 0.3333, 0.5, 0.421], ["Ga", 0.5, 0.8333, 0.421], ["Ga", 0.5, 0.3333, 0.421], ["Ga", 0.6667, 0.6667, 0.421], ["Ga", 0.8333, 1.0, 0.421], ["Ga", 0.6667, 0.1667, 0.421], ["Ga", 0.8333, 0.5, 0.421], ["Ga", 0.0, 0.8333, 0.421], ["Ga", 1.0, 0.3333, 0.421], ["N", 0.0, 0.5, 0.4077], ["N", 0.1667, 0.8333, 0.4077], ["N", 0.0, 0.0, 0.4077], ["N", 0.1667, 0.3333, 0.4077], ["N", 0.3333, 0.6667, 0.4077], ["N", 0.3333, 0.1667, 0.4077], ["N", 0.5, 0.5, 0.4077], ["N", 0.6667, 0.8333, 0.4077], ["N", 0.5, 0.0, 0.4077], ["N", 0.6667, 0.3333, 0.4077], ["N", 0.8333, 0.6667, 0.4077], ["N", 0.8333, 0.1667, 0.4077], ["Ga", 0.0, 0.5, 0.367], ["Ga", 0.1667, 0.8333, 0.367], ["Ga", 0.0, 0.0, 0.367], ["Ga", 0.1667, 0.3333, 0.367], ["Ga", 0.3333, 0.6667, 0.367], ["Ga", 0.3333, 0.1667, 0.367], ["Ga", 0.5, 0.5, 0.367], ["Ga", 0.6667, 0.8333, 0.367], ["Ga", 0.5, 0.0, 0.367], ["Ga", 0.6667, 0.3333, 0.367], ["Ga", 0.8333, 0.6667, 0.367], ["Ga", 0.8333, 0.1667, 0.367], ["N", 0.1667, 0.6667, 0.3537], ["N", 0.3333, 1.0, 0.3537], ["N", 0.1667, 0.1667, 0.3537], ["N", 0.3333, 0.5, 0.3537], ["N", 0.5, 0.8333, 0.3537], ["N", 0.5, 0.3333, 0.3537], ["N", 0.6667, 0.6667, 0.3537], ["N", 0.8333, 1.0, 0.3537], ["N", 0.6667, 0.1667, 0.3537], ["N", 0.8333, 0.5, 0.3537], ["N", 0.0, 0.8333, 0.3537], ["N", 1.0, 0.3333, 0.3537], ["H", 0.3333, 1.0, 0.3325], ["H", 0.1667, 0.1667, 0.3325], ["H", 0.3333, 0.5, 0.3325], ["H", 0.5, 0.8333, 0.3325], ["H", 0.6667, 0.6667, 0.3325], ["H", 0.6667, 0.1667, 0.3325], ["H", 0.8333, 0.5, 0.3325], ["H", 0.0, 0.8333, 0.3325], ["H", 1.0, 0.3333, 0.3325], ["Ga", 0.9988, 0.4997, 0.9998], ["Ga", 0.1642, 0.8336, 0.0004], ["Ga", 0.0027, 0.9994, 0.9971], ["Ga", 0.1634, 0.333, 0.999], ["Ga", 0.3354, 0.6661, 0.998], ["Ga", 0.3351, 0.1699, 0.0017], ["Ga", 0.4985, 0.4967, 0.0009], ["Ga", 0.6693, 0.8324, 0.0061], ["Ga", 0.4982, 0.9977, 1.0], ["Ga", 0.6714, 0.3342, 0.0012], ["Ga", 0.8376, 0.6665, 0.9971], ["Ga", 0.833, 0.1664, 0.0015], ["N", 0.1706, 0.6682, 0.012], ["N", 0.3327, 0.0002, 0.0137], ["N", 0.1661, 0.1687, 0.0125], ["N", 0.332, 0.4997, 0.0126], ["N", 0.5007, 0.8313, 0.0131], ["N", 0.502, 0.3344, 0.0145], ["N", 0.6672, 0.6637, 0.0125], ["N", 0.8359, 0.9988, 0.0133], ["N", 0.6638, 0.1618, 0.0137], ["N", 0.8363, 0.5037, 0.0138], ["N", 0.9991, 0.8334, 0.0135], ["N", 0.001, 0.3338, 0.0143], ["Ga", 0.1671, 0.6668, 0.0532], ["Ga", 0.3328, 0.9998, 0.054], ["Ga", 0.1661, 0.1669, 0.0533], ["Ga", 0.3326, 0.4997, 0.0534], ["Ga", 0.4985, 0.8329, 0.0543], ["Ga", 0.5004, 0.3332, 0.0544], ["Ga", 0.6676, 0.6646, 0.0541], ["Ga", 0.8359, 0.0013, 0.0543], ["Ga", 0.6661, 0.1661, 0.054], ["Ga", 0.8343, 0.5013, 0.0537], ["Ga", 0.9996, 0.8333, 0.0534], ["Ga", 0.001, 0.3342, 0.0541], ["N", 0.0, 0.5, 0.0672], ["N", 0.1667, 0.8333, 0.0672], ["N", 0.0, 0.0, 0.0672], ["N", 0.1667, 0.3333, 0.0672], ["N", 0.3333, 0.6667, 0.0672], ["N", 0.3333, 0.1667, 0.0672], ["N", 0.5, 0.5, 0.0672], ["N", 0.6667, 0.8333, 0.0672], ["N", 0.5, 0.0, 0.0672], ["N", 0.6667, 0.3333, 0.0672], ["N", 0.8333, 0.6667, 0.0672], ["N", 0.8333, 0.1667, 0.0672], ["Ga", 0.0, 0.5, 0.1079], ["Ga", 0.1667, 0.8333, 0.1079], ["Ga", 0.0, 0.0, 0.1079], ["Ga", 0.1667, 0.3333, 0.1079], ["Ga", 0.3333, 0.6667, 0.1079], ["Ga", 0.3333, 0.1667, 0.1079], ["Ga", 0.5, 0.5, 0.1079], ["Ga", 0.6667, 0.8333, 0.1079], ["Ga", 0.5, 0.0, 0.1079], ["Ga", 0.6667, 0.3333, 0.1079], ["Ga", 0.8333, 0.6667, 0.1079], ["Ga", 0.8333, 0.1667, 0.1079], ["N", 0.1667, 0.6667, 0.1212], ["N", 0.3333, 1.0, 0.1212], ["N", 0.1667, 0.1667, 0.1212], ["N", 0.3333, 0.5, 0.1212], ["N", 0.5, 0.8333, 0.1212], ["N", 0.5, 0.3333, 0.1212], ["N", 0.6667, 0.6667, 0.1212], ["N", 0.8333, 1.0, 0.1212], ["N", 0.6667, 0.1667, 0.1212], ["N", 0.8333, 0.5, 0.1212], ["N", 0.0, 0.8333, 0.1212], ["N", 1.0, 0.3333, 0.1212], ["Ga", 0.1667, 0.6667, 0.1619], ["Ga", 0.3333, 1.0, 0.1619], ["Ga", 0.1667, 0.1667, 0.1619], ["Ga", 0.3333, 0.5, 0.1619], ["Ga", 0.5, 0.8333, 0.1619], ["Ga", 0.5, 0.3333, 0.1619], ["Ga", 0.6667, 0.6667, 0.1619], ["Ga", 0.8333, 1.0, 0.1619], ["Ga", 0.6667, 0.1667, 0.1619], ["Ga", 0.8333, 0.5, 0.1619], ["Ga", 0.0, 0.8333, 0.1619], ["Ga", 1.0, 0.3333, 0.1619], ["N", 0.0, 0.5, 0.1751], ["N", 0.1667, 0.8333, 0.1751], ["N", 0.0, 0.0, 0.1751], ["N", 0.1667, 0.3333, 0.1751], ["N", 0.3333, 0.6667, 0.1751], ["N", 0.3333, 0.1667, 0.1751], ["N", 0.5, 0.5, 0.1751], ["N", 0.6667, 0.8333, 0.1751], ["N", 0.5, 0.0, 0.1751], ["N", 0.6667, 0.3333, 0.1751], ["N", 0.8333, 0.6667, 0.1751], ["N", 0.8333, 0.1667, 0.1751], ["Ga", 0.0, 0.5, 0.2158], ["Ga", 0.1667, 0.8333, 0.2158], ["Ga", 0.0, 0.0, 0.2158], ["Ga", 0.1667, 0.3333, 0.2158], ["Ga", 0.3333, 0.6667, 0.2158], ["Ga", 0.3333, 0.1667, 0.2158], ["Ga", 0.5, 0.5, 0.2158], ["Ga", 0.6667, 0.8333, 0.2158], ["Ga", 0.5, 0.0, 0.2158], ["Ga", 0.6667, 0.3333, 0.2158], ["Ga", 0.8333, 0.6667, 0.2158], ["Ga", 0.8333, 0.1667, 0.2158], ["N", 0.1667, 0.6667, 0.2291], ["N", 0.3333, 1.0, 0.2291], ["N", 0.1667, 0.1667, 0.2291], ["N", 0.3333, 0.5, 0.2291], ["N", 0.5, 0.8333, 0.2291], ["N", 0.5, 0.3333, 0.2291], ["N", 0.6667, 0.6667, 0.2291], ["N", 0.8333, 1.0, 0.2291], ["N", 0.6667, 0.1667, 0.2291], ["N", 0.8333, 0.5, 0.2291], ["N", 0.0, 0.8333, 0.2291], ["N", 1.0, 0.3333, 0.2291], ["H", 0.3333, 1.0, 0.2503], ["H", 0.1667, 0.1667, 0.2503], ["H", 0.3333, 0.5, 0.2503], ["H", 0.5, 0.8333, 0.2503], ["H", 0.6667, 0.6667, 0.2503], ["H", 0.6667, 0.1667, 0.2503], ["H", 0.8333, 0.5, 0.2503], ["H", 0.0, 0.8333, 0.2503], ["H", 1.0, 0.3333, 0.2503], ["O", 0.0109, 0.8605, 0.6913], ["Ga", 0.1063, 0.8931, 0.8289], ["O", 0.3796, 0.0223, 0.7662], ["O", 0.7949, 0.3418, 0.8583], ["O", 0.4899, 0.306, 0.8601], ["Ti", 0.8464, 0.3743, 0.8187], ["Ti", 0.7468, 0.4029, 0.7511], ["O", 0.3595, 0.7377, 0.7637], ["Ga", 0.2726, 0.2708, 0.7291], ["O", 0.1712, 0.2222, 0.7631], ["O", 0.0384, 0.8424, 0.9061], ["Ga", 0.1289, 0.3709, 0.8393], ["Ti", 0.3822, 0.8594, 0.7888], ["Ga", 0.6783, 0.0164, 0.6348], ["O", 0.072, 0.6593, 0.6764], ["O", 0.8537, 0.1747, 0.9644], ["O", 0.4088, 0.2561, 0.8061], ["Ga", 0.2205, 0.9897, 0.6936], ["Ga", 0.3163, 0.537, 0.7091], ["Ga", 0.3474, 0.9774, 0.6355], ["O", 0.1541, 0.9966, 0.7968], ["Ga", 0.3943, 0.5858, 0.643], ["Ga", 0.0752, 0.663, 0.7153], ["O", 0.8572, 0.0185, 0.7807], ["O", 0.5183, 0.3106, 0.9127], ["O", 0.6088, 0.298, 0.7177], ["O", 0.3512, 0.4512, 0.9071], ["O", 0.1508, 0.2194, 0.8286], ["O", 0.8282, 0.1828, 0.621], ["O", 0.151, 0.5443, 0.72], ["O", 0.8442, 0.97, 0.7193], ["Ga", 0.7568, 0.3499, 0.6936], ["O", 0.4413, 0.5265, 0.6774], ["O", 0.588, 0.9597, 0.7761], ["O", 0.159, 0.7838, 0.7777], ["O", 0.6728, 0.227, 0.7621], ["O", 0.042, 0.9616, 0.7434], ["O", 0.1626, 0.3556, 0.9593], ["O", 0.1652, 0.3279, 0.709], ["Ga", 0.8071, 0.0542, 0.6904], ["Ga", 0.4268, 0.1496, 0.8358], ["Ti", 0.959, 0.6785, 0.7867], ["Ga", 0.2213, 0.1847, 0.7969], ["O", 0.3457, 0.7108, 0.661], ["O", 0.3599, 0.9678, 0.6734], ["O", 0.8276, 0.6767, 0.6201], ["O", 0.5149, 0.0028, 0.6197], ["Ga", 0.3541, 0.5902, 0.884], ["O", 0.0836, 0.4325, 0.659], ["O", 0.9916, 0.9233, 0.8531], ["Ga", 0.7633, 0.1236, 0.773], ["Ga", 0.6885, 0.4351, 0.8624], ["O", 0.3618, 0.1771, 0.963], ["O", 0.0051, 0.9674, 0.6204], ["Ga", 0.6583, 0.8819, 0.8861], ["O", 0.7393, 0.4795, 0.6708], ["O", 0.4765, 0.4691, 0.9623], ["O", 0.309, 0.1129, 0.6202], ["O", 0.6746, 0.3405, 0.9643], ["Ga", 0.996, 0.8401, 0.9454], ["O", 0.402, 0.4633, 0.7339], ["O", 0.6636, 0.8626, 0.8228], ["O", 0.2596, 0.5732, 0.617], ["Ga", 0.9912, 0.2564, 0.6449], ["O", 0.3668, 0.6617, 0.9592], ["O", 0.8469, 0.6889, 0.96], ["Ga", 0.4499, 0.8667, 0.6869], ["Ga", 0.4949, 0.1217, 0.7355], ["O", 0.5246, 0.7196, 0.8686], ["O", 0.8842, 0.4488, 0.7227], ["O", 0.163, 0.8532, 0.9617], ["O", 0.6295, 0.7552, 0.7577], ["Ga", 0.0655, 0.1097, 0.8619], ["O", 0.6219, 0.4613, 0.7658], ["O", 0.5096, 0.5476, 0.6225], ["Ga", 0.5788, 0.5797, 0.7464], ["O", 0.5013, 0.0504, 0.822], ["O", 0.7393, 0.7502, 0.6674], ["O", 0.6353, 0.9713, 0.6713], ["O", 0.8735, 0.4792, 0.7824], ["O", 0.6976, 0.87, 0.6196], ["O", 0.3177, 0.1288, 0.725], ["O", 0.5316, 0.5845, 0.8074], ["Ga", 0.8403, 0.2265, 0.8789], ["O", 0.5309, 0.987, 0.7205], ["O", 0.2864, 0.6714, 0.9068], ["Ti", 0.973, 0.3263, 0.9461], ["Ga", 0.3273, 0.0101, 0.95], ["Ga", 0.4806, 0.6831, 0.8301], ["Ga", 0.0084, 0.3544, 0.7183], ["Ga", 0.5315, 0.3422, 0.9488], ["O", 0.8233, 0.9022, 0.8947], ["O", 0.9193, 0.0796, 0.6603], ["O", 0.4467, 0.9492, 0.9631], ["O", 0.7022, 0.4363, 0.8231], ["O", 0.1376, 0.2625, 0.6224], ["O", 0.3814, 0.7682, 0.8195], ["O", 0.0263, 0.4353, 0.8228], ["Ti", 0.1943, 0.9319, 0.7557], ["Ga", 0.1583, 0.1176, 0.6388], ["O", 0.0062, 0.2374, 0.8661], ["O", 0.2146, 0.8573, 0.7212], ["O", 0.0149, 0.0003, 0.96], ["O", 0.9537, 0.6969, 0.7393], ["O", 0.9813, 0.5354, 0.6212], ["Ti", 0.6338, 0.5808, 0.6798], ["Ga", 0.7363, 0.8318, 0.7903], ["O", 0.851, 0.2474, 0.6911], ["O", 0.9204, 0.2226, 0.7473], ["O", 0.7851, 0.189, 0.8108], ["O", 0.5596, 0.8703, 0.9179], ["Ga", 0.5235, 0.837, 0.7435], ["Ga", 0.3849, 0.3084, 0.892], ["Ga", 0.8083, 0.5086, 0.6338], ["O", 0.9954, 0.4806, 0.9624], ["O", 0.8417, 0.7444, 0.7875], ["Ga", 0.836, 0.8396, 0.636], ["O", 0.9051, 0.3031, 0.9119], ["O", 0.2096, 0.1448, 0.8882], ["O", 0.6971, 0.0496, 0.8676], ["Ga", 0.5611, 0.4401, 0.8038], ["O", 0.3355, 0.9571, 0.9141], ["O", 0.2059, 0.8108, 0.6215], ["Ga", 0.3352, 0.4872, 0.9451], ["Ga", 0.9777, 0.0868, 0.7509], ["Ti", 0.9027, 0.8194, 0.7192], ["O", 0.7618, 0.6032, 0.8776], ["Ti", 0.1421, 0.6138, 0.6476], ["Ga", 0.6458, 0.0206, 0.8295], ["O", 0.3003, 0.508, 0.8499], ["Ga", 0.8804, 0.7858, 0.8822], ["Ti", 0.3951, 0.8108, 0.9307], ["O", 0.2136, 0.1243, 0.6734], ["O", 0.2642, 0.99, 0.8524], ["Ga", 0.212, 0.9707, 0.8904], ["O", 0.4543, 0.7298, 0.7108], ["O", 0.0109, 0.7062, 0.8227], ["O", 0.6991, 0.6306, 0.7152], ["O", 0.671, 0.3485, 0.6201]]}, "structure_after_r2scan": {"lattice_angstrom": [[9.567, 5.524, 0.0], [-9.567, 5.524, 0.0], [0.0, 0.0, 48.14]], "sites_fractional": [["Ga", 0.9985, 0.505, 0.5834], ["Ga", 0.169, 0.8291, 0.5844], ["Ga", 0.0011, 0.9976, 0.582], ["Ga", 0.1679, 0.3301, 0.5845], ["Ga", 0.3243, 0.6558, 0.5825], ["Ga", 0.331, 0.1626, 0.5833], ["Ga", 0.5006, 0.5051, 0.5856], ["Ga", 0.6659, 0.8348, 0.581], ["Ga", 0.4997, 0.9987, 0.5809], ["Ga", 0.6639, 0.3313, 0.5832], ["Ga", 0.833, 0.6672, 0.5803], ["Ga", 0.8363, 0.172, 0.5822], ["N", 0.1644, 0.665, 0.5688], ["N", 0.3329, 0.9975, 0.5694], ["N", 0.166, 0.1642, 0.5695], ["N", 0.3321, 0.4934, 0.5694], ["N", 0.4946, 0.8273, 0.5699], ["N", 0.4965, 0.334, 0.5711], ["N", 0.6662, 0.6686, 0.569], ["N", 0.8361, 0.0036, 0.5692], ["N", 0.6672, 0.166, 0.569], ["N", 0.8311, 0.4991, 0.5688], ["N", 0.0042, 0.8324, 0.5695], ["N", 0.0039, 0.3386, 0.571], ["Ga", 0.1662, 0.6667, 0.5289], ["Ga", 0.3326, 0.9996, 0.529], ["Ga", 0.167, 0.1669, 0.5291], ["Ga", 0.3334, 0.4984, 0.5293], ["Ga", 0.4986, 0.8319, 0.5289], ["Ga", 0.4992, 0.334, 0.53], ["Ga", 0.6657, 0.666, 0.5287], ["Ga", 0.8342, 0.0009, 0.5287], ["Ga", 0.667, 0.1672, 0.5287], ["Ga", 0.8332, 0.4995, 0.5287], ["Ga", 0.0015, 0.8334, 0.5289], ["Ga", 0.0015, 0.3349, 0.5296], ["N", 0.0, 0.5, 0.5156], ["N", 0.1667, 0.8333, 0.5156], ["N", 0.0, 0.0, 0.5156], ["N", 0.1667, 0.3333, 0.5156], ["N", 0.3333, 0.6667, 0.5156], ["N", 0.3333, 0.1667, 0.5156], ["N", 0.5, 0.5, 0.5156], ["N", 0.6667, 0.8333, 0.5156], ["N", 0.5, 0.0, 0.5156], ["N", 0.6667, 0.3333, 0.5156], ["N", 0.8333, 0.6667, 0.5156], ["N", 0.8333, 0.1667, 0.5156], ["Ga", 0.0, 0.5, 0.4749], ["Ga", 0.1667, 0.8333, 0.4749], ["Ga", 0.0, 0.0, 0.4749], ["Ga", 0.1667, 0.3333, 0.4749], ["Ga", 0.3333, 0.6667, 0.4749], ["Ga", 0.3333, 0.1667, 0.4749], ["Ga", 0.5, 0.5, 0.4749], ["Ga", 0.6667, 0.8333, 0.4749], ["Ga", 0.5, 0.0, 0.4749], ["Ga", 0.6667, 0.3333, 0.4749], ["Ga", 0.8333, 0.6667, 0.4749], ["Ga", 0.8333, 0.1667, 0.4749], ["N", 0.1667, 0.6667, 0.4616], ["N", 0.3333, 1.0, 0.4616], ["N", 0.1667, 0.1667, 0.4616], ["N", 0.3333, 0.5, 0.4616], ["N", 0.5, 0.8333, 0.4616], ["N", 0.5, 0.3333, 0.4616], ["N", 0.6667, 0.6667, 0.4616], ["N", 0.8333, 1.0, 0.4616], ["N", 0.6667, 0.1667, 0.4616], ["N", 0.8333, 0.5, 0.4616], ["N", 0.0, 0.8333, 0.4616], ["N", 1.0, 0.3333, 0.4616], ["Ga", 0.1667, 0.6667, 0.421], ["Ga", 0.3333, 1.0, 0.421], ["Ga", 0.1667, 0.1667, 0.421], ["Ga", 0.3333, 0.5, 0.421], ["Ga", 0.5, 0.8333, 0.421], ["Ga", 0.5, 0.3333, 0.421], ["Ga", 0.6667, 0.6667, 0.421], ["Ga", 0.8333, 1.0, 0.421], ["Ga", 0.6667, 0.1667, 0.421], ["Ga", 0.8333, 0.5, 0.421], ["Ga", 0.0, 0.8333, 0.421], ["Ga", 1.0, 0.3333, 0.421], ["N", 0.0, 0.5, 0.4077], ["N", 0.1667, 0.8333, 0.4077], ["N", 0.0, 0.0, 0.4077], ["N", 0.1667, 0.3333, 0.4077], ["N", 0.3333, 0.6667, 0.4077], ["N", 0.3333, 0.1667, 0.4077], ["N", 0.5, 0.5, 0.4077], ["N", 0.6667, 0.8333, 0.4077], ["N", 0.5, 0.0, 0.4077], ["N", 0.6667, 0.3333, 0.4077], ["N", 0.8333, 0.6667, 0.4077], ["N", 0.8333, 0.1667, 0.4077], ["Ga", 0.0, 0.5, 0.367], ["Ga", 0.1667, 0.8333, 0.367], ["Ga", 0.0, 0.0, 0.367], ["Ga", 0.1667, 0.3333, 0.367], ["Ga", 0.3333, 0.6667, 0.367], ["Ga", 0.3333, 0.1667, 0.367], ["Ga", 0.5, 0.5, 0.367], ["Ga", 0.6667, 0.8333, 0.367], ["Ga", 0.5, 0.0, 0.367], ["Ga", 0.6667, 0.3333, 0.367], ["Ga", 0.8333, 0.6667, 0.367], ["Ga", 0.8333, 0.1667, 0.367], ["N", 0.1667, 0.6667, 0.3537], ["N", 0.3333, 1.0, 0.3537], ["N", 0.1667, 0.1667, 0.3537], ["N", 0.3333, 0.5, 0.3537], ["N", 0.5, 0.8333, 0.3537], ["N", 0.5, 0.3333, 0.3537], ["N", 0.6667, 0.6667, 0.3537], ["N", 0.8333, 1.0, 0.3537], ["N", 0.6667, 0.1667, 0.3537], ["N", 0.8333, 0.5, 0.3537], ["N", 0.0, 0.8333, 0.3537], ["N", 1.0, 0.3333, 0.3537], ["H", 0.3333, 1.0, 0.3325], ["H", 0.1667, 0.1667, 0.3325], ["H", 0.3333, 0.5, 0.3325], ["H", 0.5, 0.8333, 0.3325], ["H", 0.6667, 0.6667, 0.3325], ["H", 0.6667, 0.1667, 0.3325], ["H", 0.8333, 0.5, 0.3325], ["H", 0.0, 0.8333, 0.3325], ["H", 1.0, 0.3333, 0.3325], ["Ga", 0.9988, 0.5012, 0.0001], ["Ga", 0.1635, 0.8343, 0.0005], ["Ga", 0.0022, 0.0006, 0.9973], ["Ga", 0.1637, 0.3349, 0.9988], ["Ga", 0.3361, 0.6687, 0.9978], ["Ga", 0.3338, 0.1698, 0.0023], ["Ga", 0.4979, 0.4978, 0.0007], ["Ga", 0.6694, 0.8338, 0.006], ["Ga", 0.4979, 0.9994, 0.9999], ["Ga", 0.6704, 0.336, 0.0007], ["Ga", 0.837, 0.668, 0.9971], ["Ga", 0.833, 0.1679, 0.0012], ["N", 0.1709, 0.6695, 0.0119], ["N", 0.3324, 0.0004, 0.0139], ["N", 0.1653, 0.17, 0.0126], ["N", 0.332, 0.5018, 0.0125], ["N", 0.5009, 0.8332, 0.0129], ["N", 0.5012, 0.3356, 0.0145], ["N", 0.6667, 0.6648, 0.0125], ["N", 0.8359, 0.0007, 0.0132], ["N", 0.6641, 0.1639, 0.0134], ["N", 0.8356, 0.5045, 0.0137], ["N", 0.9988, 0.8344, 0.0136], ["N", 0.001, 0.335, 0.0141], ["Ga", 0.1671, 0.667, 0.0532], ["Ga", 0.3328, 0.9998, 0.0541], ["Ga", 0.1657, 0.1672, 0.0534], ["Ga", 0.3324, 0.4999, 0.0534], ["Ga", 0.4984, 0.8332, 0.0542], ["Ga", 0.5005, 0.3335, 0.0544], ["Ga", 0.6675, 0.6647, 0.054], ["Ga", 0.8359, 0.0017, 0.0542], ["Ga", 0.6661, 0.1664, 0.0538], ["Ga", 0.8341, 0.5013, 0.0536], ["Ga", 0.9995, 0.8334, 0.0534], ["Ga", 0.001, 0.3343, 0.054], ["N", 0.0, 0.5, 0.0672], ["N", 0.1667, 0.8333, 0.0672], ["N", 0.0, 0.0, 0.0672], ["N", 0.1667, 0.3333, 0.0672], ["N", 0.3333, 0.6667, 0.0672], ["N", 0.3333, 0.1667, 0.0672], ["N", 0.5, 0.5, 0.0672], ["N", 0.6667, 0.8333, 0.0672], ["N", 0.5, 0.0, 0.0672], ["N", 0.6667, 0.3333, 0.0672], ["N", 0.8333, 0.6667, 0.0672], ["N", 0.8333, 0.1667, 0.0672], ["Ga", 0.0, 0.5, 0.1079], ["Ga", 0.1667, 0.8333, 0.1079], ["Ga", 0.0, 0.0, 0.1079], ["Ga", 0.1667, 0.3333, 0.1079], ["Ga", 0.3333, 0.6667, 0.1079], ["Ga", 0.3333, 0.1667, 0.1079], ["Ga", 0.5, 0.5, 0.1079], ["Ga", 0.6667, 0.8333, 0.1079], ["Ga", 0.5, 0.0, 0.1079], ["Ga", 0.6667, 0.3333, 0.1079], ["Ga", 0.8333, 0.6667, 0.1079], ["Ga", 0.8333, 0.1667, 0.1079], ["N", 0.1667, 0.6667, 0.1212], ["N", 0.3333, 1.0, 0.1212], ["N", 0.1667, 0.1667, 0.1212], ["N", 0.3333, 0.5, 0.1212], ["N", 0.5, 0.8333, 0.1212], ["N", 0.5, 0.3333, 0.1212], ["N", 0.6667, 0.6667, 0.1212], ["N", 0.8333, 1.0, 0.1212], ["N", 0.6667, 0.1667, 0.1212], ["N", 0.8333, 0.5, 0.1212], ["N", 0.0, 0.8333, 0.1212], ["N", 1.0, 0.3333, 0.1212], ["Ga", 0.1667, 0.6667, 0.1619], ["Ga", 0.3333, 1.0, 0.1619], ["Ga", 0.1667, 0.1667, 0.1619], ["Ga", 0.3333, 0.5, 0.1619], ["Ga", 0.5, 0.8333, 0.1619], ["Ga", 0.5, 0.3333, 0.1619], ["Ga", 0.6667, 0.6667, 0.1619], ["Ga", 0.8333, 1.0, 0.1619], ["Ga", 0.6667, 0.1667, 0.1619], ["Ga", 0.8333, 0.5, 0.1619], ["Ga", 0.0, 0.8333, 0.1619], ["Ga", 1.0, 0.3333, 0.1619], ["N", 0.0, 0.5, 0.1751], ["N", 0.1667, 0.8333, 0.1751], ["N", 0.0, 0.0, 0.1751], ["N", 0.1667, 0.3333, 0.1751], ["N", 0.3333, 0.6667, 0.1751], ["N", 0.3333, 0.1667, 0.1751], ["N", 0.5, 0.5, 0.1751], ["N", 0.6667, 0.8333, 0.1751], ["N", 0.5, 0.0, 0.1751], ["N", 0.6667, 0.3333, 0.1751], ["N", 0.8333, 0.6667, 0.1751], ["N", 0.8333, 0.1667, 0.1751], ["Ga", 0.0, 0.5, 0.2158], ["Ga", 0.1667, 0.8333, 0.2158], ["Ga", 0.0, 0.0, 0.2158], ["Ga", 0.1667, 0.3333, 0.2158], ["Ga", 0.3333, 0.6667, 0.2158], ["Ga", 0.3333, 0.1667, 0.2158], ["Ga", 0.5, 0.5, 0.2158], ["Ga", 0.6667, 0.8333, 0.2158], ["Ga", 0.5, 0.0, 0.2158], ["Ga", 0.6667, 0.3333, 0.2158], ["Ga", 0.8333, 0.6667, 0.2158], ["Ga", 0.8333, 0.1667, 0.2158], ["N", 0.1667, 0.6667, 0.2291], ["N", 0.3333, 1.0, 0.2291], ["N", 0.1667, 0.1667, 0.2291], ["N", 0.3333, 0.5, 0.2291], ["N", 0.5, 0.8333, 0.2291], ["N", 0.5, 0.3333, 0.2291], ["N", 0.6667, 0.6667, 0.2291], ["N", 0.8333, 1.0, 0.2291], ["N", 0.6667, 0.1667, 0.2291], ["N", 0.8333, 0.5, 0.2291], ["N", 0.0, 0.8333, 0.2291], ["N", 1.0, 0.3333, 0.2291], ["H", 0.3333, 1.0, 0.2503], ["H", 0.1667, 0.1667, 0.2503], ["H", 0.3333, 0.5, 0.2503], ["H", 0.5, 0.8333, 0.2503], ["H", 0.6667, 0.6667, 0.2503], ["H", 0.6667, 0.1667, 0.2503], ["H", 0.8333, 0.5, 0.2503], ["H", 0.0, 0.8333, 0.2503], ["H", 1.0, 0.3333, 0.2503], ["O", 0.0104, 0.8676, 0.6928], ["Ga", 0.1206, 0.9096, 0.8285], ["O", 0.3956, 0.0453, 0.7661], ["O", 0.7984, 0.3653, 0.8586], ["O", 0.4925, 0.3263, 0.8607], ["Ti", 0.8554, 0.3986, 0.819], ["Ti", 0.7591, 0.4287, 0.7507], ["O", 0.3741, 0.7573, 0.7644], ["Ga", 0.2824, 0.2904, 0.7298], ["O", 0.1786, 0.2386, 0.7634], ["O", 0.0355, 0.8544, 0.906], ["Ga", 0.1298, 0.3805, 0.8408], ["Ti", 0.3901, 0.8795, 0.7885], ["Ga", 0.6734, 0.021, 0.6342], ["O", 0.0852, 0.6796, 0.6769], ["O", 0.8531, 0.1783, 0.9639], ["O", 0.4108, 0.2806, 0.8071], ["Ga", 0.2288, 0.0016, 0.6946], ["Ga", 0.3258, 0.5563, 0.7095], ["Ga", 0.3432, 0.9872, 0.6361], ["O", 0.1701, 0.0185, 0.7972], ["Ga", 0.4023, 0.5985, 0.6433], ["Ga", 0.0812, 0.6796, 0.7159], ["O", 0.8681, 0.0413, 0.7808], ["O", 0.4909, 0.2903, 0.9136], ["O", 0.6171, 0.3197, 0.7173], ["O", 0.3544, 0.4631, 0.9068], ["O", 0.1405, 0.2243, 0.8297], ["O", 0.8304, 0.1839, 0.6214], ["O", 0.1606, 0.5631, 0.7206], ["O", 0.8543, 0.9879, 0.7192], ["Ga", 0.7642, 0.3647, 0.6935], ["O", 0.4502, 0.5408, 0.6779], ["O", 0.6002, 0.9833, 0.7762], ["O", 0.1732, 0.8081, 0.7772], ["O", 0.687, 0.251, 0.761], ["O", 0.0483, 0.9764, 0.7445], ["O", 0.1626, 0.3617, 0.9592], ["O", 0.177, 0.3474, 0.709], ["Ga", 0.8236, 0.0736, 0.6896], ["Ga", 0.4306, 0.1709, 0.8361], ["Ti", 0.9682, 0.6998, 0.7854], ["Ga", 0.2218, 0.2037, 0.7982], ["O", 0.3553, 0.724, 0.6618], ["O", 0.3664, 0.9788, 0.6737], ["O", 0.8226, 0.673, 0.6191], ["O", 0.5105, 0.0078, 0.62], ["Ga", 0.3636, 0.6044, 0.8833], ["O", 0.0907, 0.4503, 0.6599], ["O", 0.9985, 0.9301, 0.8518], ["Ga", 0.7761, 0.1481, 0.7727], ["Ga", 0.6906, 0.4562, 0.8618], ["O", 0.3558, 0.1752, 0.9639], ["O", 0.9931, 0.9686, 0.6209], ["Ga", 0.665, 0.906, 0.8843], ["O", 0.7446, 0.4909, 0.6705], ["O", 0.4737, 0.4709, 0.9621], ["O", 0.2944, 0.1129, 0.6208], ["O", 0.6684, 0.3419, 0.9638], ["Ga", 0.9949, 0.8412, 0.9454], ["O", 0.4102, 0.4831, 0.7349], ["O", 0.6733, 0.8872, 0.823], ["O", 0.2674, 0.5881, 0.6179], ["Ga", 0.9985, 0.2782, 0.6443], ["O", 0.3694, 0.6684, 0.9588], ["O", 0.8447, 0.6905, 0.96], ["Ga", 0.4614, 0.8824, 0.6869], ["Ga", 0.5094, 0.1443, 0.7354], ["O", 0.5343, 0.7365, 0.8682], ["O", 0.8939, 0.4685, 0.7219], ["O", 0.1609, 0.8542, 0.9618], ["O", 0.645, 0.7794, 0.7574], ["Ga", 0.0401, 0.1066, 0.8643], ["O", 0.63, 0.4812, 0.7659], ["O", 0.5105, 0.5525, 0.6225], ["Ga", 0.5867, 0.6007, 0.7469], ["O", 0.507, 0.0765, 0.8211], ["O", 0.7406, 0.7576, 0.6671], ["O", 0.6492, 0.9855, 0.6713], ["O", 0.8811, 0.498, 0.7825], ["O", 0.6898, 0.8711, 0.6194], ["O", 0.3266, 0.1473, 0.7259], ["O", 0.5413, 0.6092, 0.8066], ["Ga", 0.8382, 0.2462, 0.8789], ["O", 0.5406, 0.0063, 0.7203], ["O", 0.2944, 0.6846, 0.9062], ["Ti", 0.9722, 0.3316, 0.9461], ["Ga", 0.3242, 0.011, 0.9498], ["Ga", 0.491, 0.707, 0.8296], ["Ga", 0.0194, 0.3733, 0.7175], ["Ga", 0.5211, 0.3379, 0.9489], ["O", 0.8443, 0.9445, 0.888], ["O", 0.9548, 0.1141, 0.6624], ["O", 0.4475, 0.9543, 0.9627], ["O", 0.7072, 0.4589, 0.823], ["O", 0.1374, 0.2711, 0.6221], ["O", 0.394, 0.7952, 0.8203], ["O", 0.0323, 0.4524, 0.8243], ["Ti", 0.2092, 0.9604, 0.7567], ["Ga", 0.1377, 0.119, 0.6414], ["O", 0.0024, 0.2513, 0.8672], ["O", 0.2181, 0.8739, 0.7224], ["O", 0.0106, 0.0002, 0.96], ["O", 0.9561, 0.7062, 0.7411], ["O", 0.984, 0.5398, 0.6213], ["Ti", 0.6394, 0.5901, 0.6806], ["Ga", 0.7469, 0.8553, 0.7906], ["O", 0.8582, 0.2634, 0.6909], ["O", 0.9319, 0.2425, 0.7466], ["O", 0.7915, 0.2133, 0.8105], ["O", 0.5698, 0.8824, 0.9173], ["Ga", 0.5368, 0.8601, 0.7437], ["Ga", 0.3763, 0.3143, 0.8917], ["Ga", 0.8092, 0.5092, 0.6335], ["O", 0.9937, 0.4846, 0.9626], ["O", 0.8513, 0.766, 0.7884], ["Ga", 0.8236, 0.8292, 0.6341], ["O", 0.8992, 0.3156, 0.9125], ["O", 0.1999, 0.1519, 0.888], ["O", 0.6932, 0.071, 0.8669], ["Ga", 0.5663, 0.4613, 0.8035], ["O", 0.3313, 0.9595, 0.9139], ["O", 0.2053, 0.8167, 0.622], ["Ga", 0.3354, 0.4939, 0.9449], ["Ga", 0.9867, 0.1052, 0.7507], ["Ti", 0.9059, 0.8346, 0.7206], ["O", 0.7577, 0.6224, 0.8781], ["Ti", 0.1508, 0.6314, 0.6477], ["Ga", 0.6491, 0.0431, 0.8282], ["O", 0.3039, 0.5207, 0.8497], ["Ga", 0.8844, 0.8036, 0.8807], ["Ti", 0.4032, 0.8211, 0.9301], ["O", 0.2181, 0.1298, 0.6739], ["O", 0.2741, 0.0073, 0.853], ["Ga", 0.2126, 0.9842, 0.8905], ["O", 0.4649, 0.7483, 0.7115], ["O", 0.0265, 0.7238, 0.8213], ["O", 0.7071, 0.6449, 0.7158], ["O", 0.6741, 0.3467, 0.6203]]}, "definitions": "The barrier for holes is the channel's valence edge less the insulator's, and that for electrons is the insulator's conduction edge less the channel's. By our own rule, the glass's valence edge passes over one filled level for every 20 anions, which in oxides usually puts it 0.2 to 0.7 eV under the highest, and with nitrogen can put it further. Its conduction edge passes over up to as many empty levels that are spread over fewer than ten atoms.", "run_times": ["r²SCAN and HSE06 on the channel's crystal (4 atoms): 11 s on 16 vCPUs (Intel Xeon).", "melt, quench and vibrations of the glass with PET-MAD, 6 runs (117 atoms): 940 to 2,335 s each on 4 vCPUs (AMD EPYC, Intel Xeon).", "r²SCAN relaxation of the glass in the DFT code, 6 runs (117 atoms): 275 to 607 s each on 16 vCPUs (Intel Xeon).", "levels of the glass in the DFT code, once with HSE06 and twice with dielectric-dependent PBE0, 6 runs (117 atoms): 354 to 518 s each on 16 vCPUs (AMD EPYC, Intel Xeon).", "melt and quench of the insulator on the channel with PET-MAD, 10 runs (307 atoms): 1,610 to 1,977 s each on 16 vCPUs (AMD EPYC).", "r²SCAN relaxation of the stack in the DFT code, 10 runs (397 atoms): 468 to 921 s each on 16 vCPUs (AMD EPYC, Intel Xeon)."]}